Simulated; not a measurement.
{"formula": "CdFeSn(PO4)3", "space_group": "R3c", "property": "electric field gradients and quadrupole couplings", "method": {"name": "r²SCAN+U (U = 2.5 eV on Fe)", "program": "dft", "known_error": "In our tests on 74 crystals, none a known magnet or with a U, 83 quadrupole couplings lay typically 10% from the measured ones, but small ones can be far off, and in four salts with nearly degenerate d orbitals Fe's Mössbauer splittings were mostly 1.6 to 3 times too large."}, "notes": ["The gradients are for atoms at rest. Vzz is the tensor's principal value of largest size. A coupling is the size of eQVzz/h, for the isotope's tabulated quadrupole moment Q (Stone, IAEA, INDC(NDS)-0833, 2021). A site's number counts its element's sites in the structure's order.", "Spin–orbit coupling is left out, which can move the gradients at and beside Sn. In our tests it moved some heavy elements' by next to nothing, and Bi's in Bi₂Se₃ by over half.", "The gradients are those of the magnetic state, whose order, uneven filling of the orbitals or slight distortion can give a site a gradient or an asymmetry that the structure's symmetry forbids. Where it makes a site's atoms differ, the largest is given. An NQR line leaves out the hyperfine field of that order, which would split it.", "The remaining notes are on the crystal's structure and ground state.", "In our tests on oxides, the gap in r²SCAN with a U missed measured ones by 0.5 eV on average, and was about as often too wide as too narrow.", "r²SCAN+U can choose the wrong magnetic order, or give one to a crystal that really has none."], "caution": "Some of these results are doubtful; see the notes after them.", "values": {"sites": {"Cd": {"Vzz_1e21_V_per_m2": -8.64, "asymmetry": 0.0}, "Fe": {"Vzz_1e21_V_per_m2": 0.76, "asymmetry": 0.0}, "Sn": {"Vzz_1e21_V_per_m2": 0.6, "asymmetry": 0.0}, "P": {"Vzz_1e21_V_per_m2": -1.58, "asymmetry": 0.97}, "O1": {"Vzz_1e21_V_per_m2": 10.3, "asymmetry": 0.16, "Vzz_axis": "towards a neighbouring P", "isotope": "17O", "quadrupole_coupling_size_MHz": 6.35, "highest_NQR_line_MHz": 1.9}, "O2": {"Vzz_1e21_V_per_m2": 10.3, "asymmetry": 0.88, "Vzz_axis": "towards a neighbouring P", "isotope": "17O", "quadrupole_coupling_size_MHz": 6.35, "highest_NQR_line_MHz": 1.71}, "O3": {"Vzz_1e21_V_per_m2": 12.4, "asymmetry": 0.24, "Vzz_axis": "at 13° to its shortest bond (to P)", "isotope": "17O", "quadrupole_coupling_size_MHz": 7.66, "highest_NQR_line_MHz": 2.27}, "O4": {"Vzz_1e21_V_per_m2": 9.35, "asymmetry": 0.74, "Vzz_axis": "at right angles to c (towards a neighbouring P)", "isotope": "17O", "quadrupole_coupling_size_MHz": 5.79, "highest_NQR_line_MHz": 1.6}}}, "structure": {"cell": {"a": 8.645, "c": 21.684}, "sites": [["Cd", "6a", 0, 0, -0.0007], ["Fe", "6a", 0, 0, 0.1437], ["Sn", "6a", 0, 0, 0.3508], ["P", "18b", 0.0019, 0.2944, 0.2458], ["O", "18b", 0.0015, 0.1948, 0.1885], ["O", "18b", 0.0162, 0.1834, 0.9152], ["O", "18b", 0.1378, 0.4601, 0.9726], ["O", "18b", 0.1692, 0.4802, 0.2451]], "relaxed_in": "r²SCAN+U (U = 2.5 eV on Fe)", "starting_structure": "a calculated one from the Materials Project"}, "ground_state": {"method": "r²SCAN+U", "program": "dft", "energy_above_hull_meV_per_atom": 0, "magnetic_order": "antiferromagnetic"}, "notes_on_the_results": {"notes": ["By Löwdin's projections, O1's p orbital along the axis of Vzz holds 1.58 electrons, and the two across it 1.80 each on average; O2's p orbital along the axis of Vzz holds 1.54 electrons, and the two across it 1.81 each on average; O3's p orbital along the axis of Vzz holds 1.52 electrons, and the two across it 1.82 each on average. These counts move charge from anions to cations, so they compare only between sites with like neighbours, and to about 0.03 electron. In our tests such counts followed large changes of a gradient, but not always those of about 10%.", "Where the asymmetry is near 1, Vzz's sign and axis say little."]}, "run_times": {"this_property": ["r²SCAN+U single point with electric field gradients (36 atoms, 108 k-points, spin-polarised): 85 s on 16 vCPUs (Intel Xeon).", "r²SCAN+U single point (36 atoms, 108 k-points, spin-polarised): 48 s on 16 vCPUs (AMD EPYC).", "Together these used 35 vCPU-minutes."]}}